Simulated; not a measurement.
{"formula": "Na5MnI8", "space_group": "Cmmm", "property": "relaxed structure and formation energy", "method": {"name": "r²SCAN+U+rVV10 (U = 1.7 eV on Mn)", "program": "our DFT code", "known_error": "On oxides and halides with a U in our tests, it missed measured formation enthalpies by 0.03 eV per atom and volumes by 2% on average. Its competing phases and elements may have used any of our builds. Put on one zero, their energies agreed within 0.13 meV per atom in nine of ten, but about one magnetic run in fifty ended in another state."}, "notes": ["A learned potential took the relaxation's first steps, and DFT finished it. No distortion of lower symmetry was looked for, except any that an order of spins or orbitals brings, so the crystal may be unstable against one.", "The values with spin–orbit coupling rest on a further run, with no atom moved and the spins started along c. All the others leave it out. In our tests on six compounds, our DFT code and VASP differed by 0.01 eV per atom on average in the coupling's effect on the formation energy.", "The hull is built from a list of measured and predicted phases of these elements, in the same method. Most of those were relaxed by a learned potential and then loosely by DFT, which in a few left the potential's cell as it was.", "The energies of the metals with a U, and of O₂, F₂ and Cl₂, each have a shift that is fitted to measured formation enthalpies.", "A label such as Na1 counts that element's sites, in the structure's order.", "The formation energy is relative to bcc Na, Mn's fitted energy and solid I₂.", "Our list of phases has no other structure of this formula, so none was compared.", "In our tests on five chlorides and bromides, the gap in r²SCAN with a U was up to 1.5 eV too narrow.", "With spin–orbit coupling a gap in r²SCAN+U+rVV10 is usually too narrow, so it needn't be nearer the real one than the gap without.", "r²SCAN+U+rVV10 can choose the wrong magnetic order, or give one to a crystal that really has none."], "caution": "Some of these results are doubtful; see the notes after them.", "structure": {"cell": {"a": 8.807, "b": 12.659, "c": 8.865}, "sites": [["Na", "2a", 0, 0, 0], ["Na", "8m", 0.25, 0.25, 0.2482], ["Mn", "2d", 0, 0, 0.5], ["I", "4i", 0, 0.2612, 0], ["I", "4j", 0, 0.2377, 0.5], ["I", "8o", 0.227, 0, 0.2798]], "relaxed_in": "r²SCAN+U+rVV10 (U = 1.7 eV on Mn)", "before_relaxation": {"source": "a calculated one, made by putting other elements into a structure from the Materials Project or the Crystallography Open Database and relaxing it with the learned potential PET-OMat", "space_group": "Cmmm", "cell": {"a": 9.087, "b": 12.939, "c": 9.126}, "sites": [["Na", "2a", 0, 0, 0], ["Na", "8m", 0.25, 0.25, 0.2474], ["Mn", "2d", 0, 0, 0.5], ["I", "4i", 0, 0.2521, 0], ["I", "4j", 0, 0.2342, 0.5], ["I", "8o", 0.2136, 0, 0.2915]]}}, "values": {"formation_energy_eV_per_atom": -1.173, "energy_above_hull_meV_per_atom": 60, "band_gap_eV": 0.11, "gap_is_direct": false, "least_direct_gap_eV": 0.13, "density_g_per_cm3": 3.98, "volume_Å3_per_atom": 35.3, "magnetic_order": "ferromagnetic", "kind_of_order_is_decided_in_this_method": false, "net_moment_μB_per_formula_unit": 4.0, "formation_energy_with_spin_orbit_eV_per_atom": -1.163, "band_gap_with_spin_orbit_eV": 0.0, "dimensions_of_bonding": 3, "is_polar": false, "nearest_neighbours_Å": {"Mn–I": 2.79, "Na–I": 3.12}, "neighbours": {"Na1": "6 I (4 at 3.19 and 2 at 3.31 Å) [NaI₆ octahedron, angles 78 to 102°]", "Na2": "6 I (2 at 3.12, 2 at 3.14 and 2 at 3.18 Å) [NaI₆ octahedron, angles 81 to 94°]", "Mn": "6 I (4 at 2.79 and 2 at 3.01 Å) [MnI₆ octahedron]", "I1": "5 Na (4 at 3.12 and 1 at 3.31 Å)", "I2": "1 Mn at 3.01 Å and 4 Na at 3.14 Å", "I3": "1 Mn at 2.79 Å and 3 Na (2 at 3.18 and 1 at 3.19 Å)"}, "lowest_mixture_of_other_formulas": [{"formula": "NaI", "space_group": "Fm-3m", "share_of_atoms": 0.714, "formation_energy_eV_per_atom": -1.472, "structure_is_from": "the Materials Project"}, {"formula": "MnI2", "space_group": "P-3m1", "share_of_atoms": 0.214, "formation_energy_eV_per_atom": -0.848, "structure_is_from": "the Materials Project"}, {"formula": "I2", "share_of_atoms": 0.071}], "energy_above_that_mixture_meV_per_atom": 60}, "notes_on_the_results": {"notes": ["Through its 6 I, Na1 shares edges with 8 Na and 2 Mn. Through its 6 I, Na2 shares edges with 6 Na and 2 Mn, and corners with 6 Na (Na–I–Na 168 to 175°). Through its 6 I, Mn shares edges with 10 Na.", "The magnetic order is undecided, since the lowest states are too close to rank with confidence.", "Occupations of the d shells' natural orbitals, out of 1 for each spin, with U = 1.7 eV on Mn: Mn, majority 1.00 × 4, 0.86 and minority 0.18, 0.13, 0.04, 0.03 × 2.", "The electrons with a U may settle in several states, and this is the lowest that a search found in this cell.", "The band gap is indirect, from Γ to the zone-boundary point k = (0.5, 0.5, 0.5). Both edges of the gap belong to the majority spin. The least direct gap within one spin lies at a point near k = (0.4, 0, 0.5). Here k is in the reciprocal axes of the conventional cell.", "With spin–orbit coupling any gap is at most 0.03 eV."]}, "run_times": {"relaxation_and_ground_state": ["The learned potential PET-OMat, first guess at the structure, which DFT may not use (14 atoms): 13 s on 4 vCPUs (AMD EPYC).", "Our DFT code, r²SCAN+U+rVV10 single point, 4 runs (14 atoms, 16 k-points, spin-polarised): from 24 s (light settings) to 37 s on 4 vCPUs (Intel Xeon), summing to 2.0 min.", "Our DFT code, r²SCAN+U+rVV10 single point, 9 runs (spin-polarised): from 10 s (28 atoms, 24 k-points, light settings) to 31 s (28 atoms, 32 k-points, light settings) on 16 vCPUs, summing to 2.9 min.", "Our DFT code, r²SCAN+U+rVV10 search for the lowest filling of the orbitals, 2 runs (14 atoms, 8 k-points, spin-polarised, light settings): 58 to 61 s each on 4 vCPUs (Intel Xeon).", "Our DFT code, r²SCAN+U+rVV10 relaxation, 3 runs (spin-polarised): from 25 s (14 atoms, 72 k-points, 2 steps) to 48 s (14 atoms, 48 k-points, 7 steps) on 16 vCPUs (Intel Xeon), summing to 1.9 min.", "Our DFT code, r²SCAN+U+rVV10 single point with band energies, 4 runs (14 atoms, spin-polarised): from 24 s (72 k-points, bands at 11 k-points) to 49 s (72 k-points, bands at 67 k-points) on 16 vCPUs (Intel Xeon), summing to 2.4 min.", "Our DFT code, r²SCAN+U+rVV10+SOC single point with band energies (14 atoms, 36 k-points, bands at 15 k-points): 23 s on 16 vCPUs (AMD EPYC).", "Together these used 2.3 vCPU-hours."]}}